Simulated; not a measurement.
{"formula": "ZnSnP2", "space_group": "I-42d", "property": "Raman spectrum", "method": {"name": "harmonic modes at Γ, from force constants, Born charges and Raman tensors by perturbation theory in r²SCAN, with Placzek's formula for a powder's areas at 532 nm and 300 K, off resonance", "program": "The DFT code, with our own scripts for the modes, their symmetries and their areas", "known_error": "In our tests on 40 insulators, half of 110 measured Raman lines were met within 1.4%, and nine in ten within 7%; the line of largest area was the one that is measured strongest in 8 of 10 crystals (whose spectra we took from memory), and no efficiency was set against a measured one."}, "notes": ["Strongest means of largest area. Widths aren't calculated, and a narrow line may stand taller.", "Polar modes are given at their transverse frequencies, with only the Raman area that is scattered near those. Their longitudinal and oblique waves scatter at other frequencies, and are left out of the lines, the total and the shares.", "Stability away from Γ wasn't calculated.", "The values leave out spin–orbit coupling.", "The remaining notes are on the crystal's structure and ground state.", "The gap in r²SCAN is typically 20 to 30% too narrow, by our tests."], "caution": "Some of these results are doubtful; see the notes after them.", "values": {"lines_allowed_by_symmetry": 13, "strongest_line_cm-1": 305, "strongest_line_percent_of_area": 62, "strongest_line_efficiency_1e-9_per_cm_per_sr": 8900, "total_efficiency_1e-9_per_cm_per_sr": 14000, "lines": [{"frequency_cm-1": 86, "symmetry": "E", "area_percent_of_strongest": "<1", "kinetic_energy_and_motion": "Sn 48%, Zn 36%, P 16%"}, {"frequency_cm-1": 102, "symmetry": "B2", "area_percent_of_strongest": 4, "kinetic_energy_and_motion": "Zn 52%, Sn 36%"}, {"frequency_cm-1": 118, "symmetry": "E", "area_percent_of_strongest": 12, "kinetic_energy_and_motion": "Zn 47%, Sn 39%"}, {"frequency_cm-1": 174, "symmetry": "E", "area_percent_of_strongest": 4, "kinetic_energy_and_motion": "Zn 67%, Sn 33%"}, {"frequency_cm-1": 305, "symmetry": "A1", "area_percent_of_strongest": 100, "kinetic_energy_and_motion": "P 100%; stretches Sn–P and Zn–P"}, {"frequency_cm-1": 310, "symmetry": "E", "area_percent_of_strongest": 1, "kinetic_energy_and_motion": "P 78%, Zn 18%; stretches Zn–P"}, {"frequency_cm-1": 324, "symmetry": "E", "area_percent_of_strongest": 7, "kinetic_energy_and_motion": "P 81%; stretches Sn–P and Zn–P"}, {"frequency_cm-1": 335, "symmetry": "E", "area_percent_of_strongest": 10, "kinetic_energy_and_motion": "P 86%; stretches Sn–P"}, {"frequency_cm-1": 353, "symmetry": "B1", "area_percent_of_strongest": 3, "kinetic_energy_and_motion": "P 89%; stretches Sn–P and Zn–P"}, {"frequency_cm-1": 356, "symmetry": "B2", "area_percent_of_strongest": 16, "kinetic_energy_and_motion": "P 89%; stretches Sn–P"}], "other_lines_cm-1": [106, 202, 314], "optical_modes_by_where_symmetry_allows_them": {"Raman": "A1 + 3B1", "Raman and infrared": "3B2 + 6E", "neither Raman nor infrared": "2A2"}, "mean_electronic_permittivity": 10.56}, "measured": ["Measured: electronic permittivity 8.08 (chalcopyrite, 300 K)."], "structure": {"cell": {"a": 5.651, "c": 11.324}, "sites": [["Zn", "4a", 0, 0, 0], ["Sn", "4b", 0, 0, 0.5], ["P", "8d", 0.2283, 0.25, 0.125]], "relaxed_in": "r²SCAN", "starting_structure": "a calculated one from the Materials Project"}, "ground_state": {"method": "r²SCAN", "program": "dft", "energy_above_hull_meV_per_atom": 0, "magnetic_order": "none"}, "notes_on_the_results": {"notes": ["Of the 13 lines, 10 are described in full. What is described has about 98% of the area, and takes in the 8 strongest.", "With a least direct gap of only 1.25 eV in r²SCAN, the Raman strengths are rough, and in our test a gap of 1.2 eV gave ZnO the wrong strongest line. They grow fast as a gap narrows, so any error in the gap shows in them, and a laser of 2.33 eV that is near the real gap, or above it, gives other strengths, by resonance."]}, "run_times": {"this_property": ["r²SCAN DFPT Γ-point phonons, permittivity and Born charges with their ground state (8 atoms, 147 k-points, 256-point k-mesh for the field's response in a reduced basis): 2.8 min on 16 vCPUs (AMD EPYC).", "r²SCAN DFPT permittivity and Born charges with their ground state (8 atoms, 600 k-points, 1,152-point k-mesh for the field's response in a reduced basis): 11 min on 16 vCPUs (Intel Xeon).", "r²SCAN DFPT Raman tensors and χ⁽²⁾ with their ground state, 2 runs (8 atoms): 12 min (4×4×4 k-mesh, 8×8×8 k-mesh for the field's response in a reduced basis) and 35 min (6×6×6 k-mesh, 1,200-point k-mesh for the field's response in a reduced basis) on 16 vCPUs (AMD EPYC).", "Together these used 16 vCPU-hours."]}}